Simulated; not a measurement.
{"formula": "NaPb2IO6", "space_group": "Fm-3m", "property": "Bader charges", "method": {"name": "r²SCAN, with Bader's analysis of the density", "program": "our DFT code", "known_error": "In our tests on over 100 crystals, our DFT code's and VASP's mean charges of an element differed by 0.01 e in the median, and by about 0.3 e at most, in perchlorates, where our DFT code's match a calculation with all the electrons."}, "notes": ["A Bader charge is not an oxidation state: in a salt it's usually smaller, and in an alloy it also counts how the atoms share the space.", "Our own script averages the atoms' charges, and gives any maximum of the density on a bond between two like atoms of a non-metal or metalloid to those atoms.", "The values leave out spin–orbit coupling.", "The remaining notes are on the crystal's structure and ground state.", "A real form can lie above another if it is made at high pressure or temperature. DFT can also misrank two forms, as r²SCAN puts rutile above anatase, and hcp Co above bcc.", "The gap in r²SCAN is typically 20 to 30% too narrow, by our tests.", "With spin–orbit coupling a gap in r²SCAN is usually too narrow, so it needn't be nearer the real one than the gap without."], "caution": "The crystal's structure or ground state is in some doubt; see the notes after the results.", "structure": {"cell": {"a": 8.165}, "sites": [["Na", "4a", 0, 0, 0], ["Pb", "8c", 0.25, 0.25, 0.25], ["I", "4b", 0.5, 0.5, 0.5], ["O", "24e", 0.2707, 0, 0]], "relaxed_in": "r²SCAN", "starting_structure": "a calculated one from the Materials Project"}, "values": {"mean_charges_e": {"Na": 0.88, "Pb": 1.47, "I": 3.67, "O": -1.25}, "mean_basin_volumes_Å3": {"Na": 6.8, "Pb": 20.9, "I": 8.0, "O": 13.3}}, "ground_state": {"method": "r²SCAN", "program": "our DFT code", "energy_above_hull_meV_per_atom": 31, "magnetic_order": "none"}, "notes_on_the_results": {"notes": ["The remaining notes are on the crystal's structure and ground state.", "The crystal lies 31 meV per atom above another structure of this formula, one from the Materials Project in space group P2_1/c."]}, "run_times": {"this_property": ["Our DFT code, r²SCAN single point with Bader charges (10 atoms, 7×7×7 k-mesh): 10 s on 4 vCPUs (AMD EPYC)."]}}